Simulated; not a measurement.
{"what": "the N 1s XPS line, atom by atom", "series": ["the N 1s line in this stack, by the atom's bonds and depth, with typical atoms of the commonest and the most unlike bondings", "the N 1s line of a film, from that of the GaN beside it, by the film", "the N 1s line of N in each bonding at an interface, from that of the GaN there, by the stack"], "stack": "Si₃N₄ on GaN(1-100)", "model": "The clean cell has 298 atoms and is 12.7 × 10.4 Å in the plane. It repeats 13 Å of GaN and 11 Å of amorphous Si₃N₄, with no vacuum. In the plane the GaN has r²SCAN's lattice constant (a = 3.184 Å). The film is one small, fully bonded network of about 2.8 g/cm³, which stands in for the glass. 10% of its atoms are H, which its band edges and permittivity leave out. Each face has seven Ga–N and seven N–Si bonds to the film. In r²SCAN the highest filled level, which lies mostly on N in the film, is 0.8 eV over the channel's valence edge. One H bridges Ga and Si. The cell is one of 48 networks that were annealed by switching bonds under a model of springs, with 18 H atoms on chosen sorts of site. The learned potential PET-MAD relaxed the lowest, and r²SCAN chose among eight for a low energy, a clean gap, a small field in the channel and a usual density. The cell was aged until 47 anneals and pushes with PET-MAD proposed nothing that r²SCAN put 0.01 eV lower. r²SCAN then relaxed its atoms and its period. A real interface has many local structures, and this is only one.", "method": "XPS binding energies by ΔSCF in VASP 6.6.1, with plane waves to 420 eV and PAW potentials, in the screened hybrid HSE06, the meta-GGA r²SCAN and the GGA PBEsol, each self-consistent. A binding energy is the total energy with one core electron taken from one atom, less the ground state's, with the atoms held. The valence electrons relax about the hole. The hole is spherical and has no spin, and the other core electrons are frozen, so there are no multiplets, spin–orbit splittings, satellites or widths. The structures were relaxed beforehand in our DFT code's HSE06. The runs have the one k-point (¼, ¼, ¼). The electron leaves the cell, and the hole's periodic images are removed by this study's own solution of Komsa and Pasquarello's model, with the layers' calculated optical permittivities. That leaves a lone hole at its nearest interface, with the thick layer on each side going on for ever, and with any layer of under 8.5 Å between them as it is. No layer has free carriers. The PAW files are Ga_d, H, N and Si_GW. VASP's warning from BRMIX comes once, as a charged cell's run starts from neutral atoms' densities, and is harmless there. Where mixing didn't settle, a run went on by direct minimisation, and any error from FEXCP is that first try's.", "known_errors": "Against measurements, this study's HSE06 values (r²SCAN's at metals) were off on average by 0.32 eV (28.4%) in 55 shifts of atoms at interfaces or defects (with the right sign in 50 of the 51 of 0.3 eV or more), 0.33 eV (12.1%) in 16 shifts between layers (with the right sign in 16 of the 16 of 0.3 eV or more) and 0.42 eV (42% of a typical shift of 1 eV) in 38 lines counted from another element's or from a metal's Fermi level. Our marks are 25% with nine right signs in ten for each of the first two groups, and 0.5 eV for the third. By those, the first misses. Without GeO₂'s values, whose miss led us to change Ge's PAW file, the first group was 0.29 eV (26.6%) off, and the first misses. 49 more measured values have no calculated one. A measured peak's assignment to a bonding is itself often inferred, and some were measured on another shell, as Ga's and Ge's 3d. As a test of the frozen core, HSE06's shifts between gas molecules were set against all-electron ΔSCF in PySCF: N 1s was, on average over 5 shifts, 0.07 eV (2%) off. In r²SCAN, a cell of twice the area moved six shifts in three clean stacks by up to 0.04 eV (4% of a shift of 1 eV), and a 4 × 4 mesh of k-points by up to 0.01. A shift between two layers includes this model's interface dipole. Its error can only be judged from the band offsets, which have the functional's own error too.", "conventions": "A shift is positive where the binding energy is higher, and counts from a layer's mean line in the clean stack: N 1s from that of the GaN. A mean line is that of the layer's regular inner atoms, with their mean initial state and the mean screening of up to three of them. A shift's initial-state part is that of the core's Kohn–Sham level in the ground state, and its final-state part is the rest, which comes from how the hole is screened. Each binding energy is calculated as a difference from the same line in a gas, and put on an absolute scale by the measured N 1s at 405.56 eV in NH₃ (as given in Huang, J. Chem. Theory Comput., 20, 7990, 2024). A shift uses no measured value. The valence edge of GaN is its bulk's, at the layer's middle in the clean stack, in each functional's own bands, and a crystal's includes spin–orbit coupling. Its distance from this cell's last filled level is our DFT code's, with r²SCAN's for PBEsol. A measurement from the Fermi level is higher by that level's height over the edge. An IAO charge is an atom's charge in our DFT code's intrinsic atomic orbitals, in HSE06, without the hole. Atoms keep their numbers in the clean stack. A depth counts from the plane that divides two layers, which an interface's own atoms can lie on either side of. Both interfaces are GaN(1-100) under Si₃N₄.", "mean_lines": [{"line": "N 1s", "layer": "GaN", "inner_atoms": 48, "of_which_a_hole_counts_in_the_mean": 1, "shift_eV": "the zero", "N 1s binding energy from the valence edge of GaN, eV": {"HSE06": 395.26, "r²SCAN": 395.72, "PBEsol": 396.15}, "standard_deviation_of_their_initial_state_shifts_in_PBEsol_eV": 0.06, "slope_of_the_layer's_initial_state_shifts_along_z_in_PBEsol_eV_per_nm": -0.09, "part of the line that is screening by the other layers, in the continuum model, eV": 0.02}, {"line": "N 1s", "layer": "amorphous Si₃N₄", "inner_atoms": 26, "of_which_a_hole_counts_in_the_mean": 3, "shift_eV": {"HSE06": -0.34, "r²SCAN": -0.28, "PBEsol": -0.33}, "N 1s binding energy from the valence edge of GaN, eV": {"HSE06": 394.93, "r²SCAN": 395.44, "PBEsol": 395.82}, "standard_deviation_of_their_initial_state_shifts_in_PBEsol_eV": 0.28, "slope_of_the_layer's_initial_state_shifts_along_z_in_PBEsol_eV_per_nm": -0.27, "part of the line that is screening by the other layers, in the continuum model, eV": -0.03}], "atoms_with_a_hole": [{"atom": "N278", "place": "0.9 Å into the amorphous Si₃N₄ from interface 1", "bonds_angstrom": {"Si202": 1.691, "Si227": 1.718, "Ga159": 1.914}, "bond_angles_degrees": [114, 117, 128], "iao_charge": -1.06, "N 1s shift, eV": {"HSE06": -0.83, "r²SCAN": -0.78, "PBEsol": -0.79}, "parts_of_PBEsol's_shift_eV": {"initial_state": -1.41, "final_state": 0.62}}, {"atom": "N273", "place": "1.1 Å into the amorphous Si₃N₄ from interface 1", "bonds_angstrom": {"Si205": 1.723, "Si206": 1.73, "Si225": 1.799}, "bond_angles_degrees": [85, 86, 122], "iao_charge": -1.13, "N 1s shift, eV": {"HSE06": -0.84, "r²SCAN": -0.81, "PBEsol": -0.83}, "parts_of_PBEsol's_shift_eV": {"initial_state": -1.58, "final_state": 0.75}}, {"atom": "N169", "place": "1.5 Å into the amorphous Si₃N₄ from interface 1", "bonds_angstrom": {"H170": 1.012, "Si233": 1.686, "Si206": 1.693}, "bond_angles_degrees": [108, 111, 139], "iao_charge": -1.03, "N 1s shift, eV": {"HSE06": -0.22, "r²SCAN": -0.12, "PBEsol": -0.25}, "parts_of_PBEsol's_shift_eV": {"initial_state": -1.39, "final_state": 1.14}}, {"atom": "N297", "place": "4.8 Å into the amorphous Si₃N₄ from interface 1", "bonds_angstrom": {"Si226": 1.735, "Si165": 1.793, "Si210": 1.823}, "bond_angles_degrees": [105, 106, 145], "iao_charge": -1.09, "N 1s shift, eV": {"HSE06": -0.19, "r²SCAN": -0.12, "PBEsol": -0.21}, "parts_of_PBEsol's_shift_eV": {"initial_state": -0.92, "final_state": 0.71}}, {"atom": "N271", "place": "5.5 Å into the amorphous Si₃N₄ from interface 2", "bonds_angstrom": {"Si221": 1.761, "Si201": 1.77, "Si208": 1.785}, "bond_angles_degrees": [84, 85, 141], "iao_charge": -1.12, "N 1s shift, eV": {"HSE06": -0.43, "r²SCAN": -0.39, "PBEsol": -0.4}, "parts_of_PBEsol's_shift_eV": {"initial_state": -1.14, "final_state": 0.74}}, {"atom": "N177", "place": "5.0 Å into the amorphous Si₃N₄ from interface 2", "bonds_angstrom": {"H178": 1.016, "Si226": 1.69, "Si204": 1.711}, "bond_angles_degrees": [107, 108, 142], "iao_charge": -1.04, "N 1s shift, eV": {"HSE06": 0.07, "r²SCAN": 0.16, "PBEsol": 0.03}, "parts_of_PBEsol's_shift_eV": {"initial_state": -1.18, "final_state": 1.21}}, {"atom": "N250", "place": "4.7 Å into the amorphous Si₃N₄ from interface 2", "bonds_angstrom": {"Si207": 1.753, "Si224": 1.756, "Si167": 1.792}, "bond_angles_degrees": [114, 114, 121], "iao_charge": -1.08, "N 1s shift, eV": {"HSE06": -0.15, "r²SCAN": -0.11, "PBEsol": -0.15}, "parts_of_PBEsol's_shift_eV": {"initial_state": -0.81, "final_state": 0.66}}, {"atom": "N298", "place": "1.8 Å into the amorphous Si₃N₄ from interface 2", "bonds_angstrom": {"Si197": 1.763, "Si211": 1.767, "Si219": 1.805}, "bond_angles_degrees": [85, 109, 160], "iao_charge": -1.11, "N 1s shift, eV": {"HSE06": -0.45, "r²SCAN": -0.38, "PBEsol": -0.45}, "parts_of_PBEsol's_shift_eV": {"initial_state": -1.09, "final_state": 0.64}}, {"atom": "N16", "place": "0.7 Å into the GaN from interface 2", "bonds_angstrom": {"Si219": 1.799, "Ga29": 1.945, "Ga15": 1.98, "Ga17": 1.994}, "iao_charge": -0.9, "N 1s shift, eV": {"HSE06": 0.41, "r²SCAN": 0.4, "PBEsol": 0.37}, "parts_of_PBEsol's_shift_eV": {"initial_state": 0.17, "final_state": 0.2}}, {"atom": "N12", "place": "1.0 Å into the GaN from interface 2", "bonds_angstrom": {"H164": 1.019, "Ga29": 1.902, "Ga22": 1.911, "Ga10": 1.94}, "iao_charge": -0.83, "N 1s shift, eV": {"HSE06": 0.54, "r²SCAN": 0.58, "PBEsol": 0.48}, "parts_of_PBEsol's_shift_eV": {"initial_state": -0.07, "final_state": 0.55}}, {"atom": "N24", "place": "1.6 Å into the GaN from interface 2", "bonds_angstrom": {"Ga22": 1.949, "Ga41": 1.965, "Ga5": 1.979, "Ga6": 1.995}, "iao_charge": -0.86, "N 1s shift, eV": {"HSE06": -0.05, "r²SCAN": -0.05, "PBEsol": -0.04}, "parts_of_PBEsol's_shift_eV": {"initial_state": 0.01, "final_state": -0.05}}, {"atom": "N76", "place": "6.3 Å into the GaN from interface 2", "bonds_angstrom": {"Ga63": 1.943, "Ga85": 1.947, "Ga74": 1.951, "Ga94": 1.957}, "iao_charge": -0.85, "N 1s shift, eV": {"HSE06": 0.0, "r²SCAN": 0.0, "PBEsol": 0.0}, "parts_of_PBEsol's_shift_eV": {"initial_state": 0.0, "final_state": 0.0}}], "agreement_of_the_functionals_on_those_shifts": {"margin": 0.1, "all methods": {"on_each_atom's_sign": {"agree": 9, "disagree": 0, "too_close_to_tell": 3}, "on_each_pair's_order": {"agree": 55, "disagree": 0, "too_close_to_tell": 11}}, "r²SCAN against HSE06": {"on_each_atom's_sign": {"agree": 9, "disagree": 0, "too_close_to_tell": 3}, "on_each_pair's_order": {"agree": 56, "disagree": 0, "too_close_to_tell": 10}, "mean_difference": 0.0433, "mean_absolute_difference_as_percent_of_the_mean_size": 12.9, "mean_absolute_difference_in_changes_between_atoms_as_percent_of_their_mean_size": 8.4}, "PBEsol against HSE06": {"on_each_atom's_sign": {"agree": 9, "disagree": 0, "too_close_to_tell": 3}, "on_each_pair's_order": {"agree": 57, "disagree": 0, "too_close_to_tell": 9}, "mean_difference": -0.00833, "mean_absolute_difference_as_percent_of_the_mean_size": 6.7, "mean_absolute_difference_in_changes_between_atoms_as_percent_of_their_mean_size": 7.2}}, "PBEsol's initial-state shifts of all the N atoms, with no hole": [{"layer": "GaN", "bonded_to": "four Ga", "atoms": 64, "mean_eV": -0.03, "range_eV": [-0.48, 0.19]}, {"layer": "GaN", "bonded_to": "three Ga and one H", "atoms": 2, "mean_eV": -0.02, "range_eV": [-0.07, 0.03]}, {"layer": "GaN", "bonded_to": "three Ga and one Si", "atoms": 14, "mean_eV": 0.1, "range_eV": [-0.15, 0.47]}, {"layer": "amorphous Si₃N₄", "bonded_to": "two Si and one Ga", "atoms": 14, "mean_eV": -1.31, "range_eV": [-1.79, -0.55]}, {"layer": "amorphous Si₃N₄", "bonded_to": "two Si and one H", "atoms": 12, "mean_eV": -1.26, "range_eV": [-1.77, -0.42]}, {"layer": "amorphous Si₃N₄", "bonded_to": "three Si", "atoms": 44, "mean_eV": -1.14, "range_eV": [-2.25, -0.47]}], "median minutes for one hole on 32 CPUs, with each functional starting from the last one's orbitals": {"PBEsol": 6.2, "r²SCAN": 6.2, "HSE06": 67.8}, "run_times": ["single points of the ground state in VASP, in PBEsol, then r²SCAN, then HSE06 (298 atoms): 6,899 s on 32 vCPUs (AMD EPYC).", "single points with a core hole in VASP, in PBEsol, then r²SCAN, then HSE06, 12 runs (298 atoms): 3,739 to 6,759 s each on 32 vCPUs (AMD EPYC, Intel Xeon)."]}